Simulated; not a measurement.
{"material": "amorphous Hf₄₈Ti₂₂La₂₀Ba₁₀ oxide", "nominal_atomic_percent": {"Ba": 3.57, "Hf": 17.14, "La": 7.14, "O": 64.29, "Ti": 7.86}, "how_its_cells_were_made": "The learned potential PET-MAD-S 1.6 cooled 6 melts of about 99 atoms (starting temperature 4000 to 4400 K) at 88 to 98 K/ps, with its pressure corrected to DFT's, to 45% of their starting temperature, and then to 300 K in a few ps. VASP, in r²SCAN+rVV10 without spin, then relaxed each glass's atoms and volume at 0 K. Springs kept the hot anions from pairing. So fast a quench leaves more disorder than a real glass has, and the composition may really crystallise or unmix.", "cell": "Number 5 of 6. One cell's values scatter about the glass's.", "atoms_in_the_cell": {"Ba": 4, "Hf": 17, "La": 8, "O": 66, "Ti": 8}, "structure": {"method": "A learned potential's quench, last relaxed in r²SCAN+rVV10 by our DFT code.", "cubic_cell_side_angstrom": 11.452, "positions_angstrom": {"Ba": [[5.57, 9.23, 4.81], [5.46, 1.42, 1.38], [5.76, 5.31, 11.01], [4.63, 0.21, 8.9]], "Hf": [[2.75, 2.92, 6.66], [2.92, 8.96, 10.93], [6.66, 5.88, 3.27], [6.64, 3.55, 6.92], [10.92, 9.83, 11.44], [7.66, 0.5, 6.87], [0.63, 6.33, 0.37], [10.55, 2.17, 6.53], [8.69, 7.2, 0.05], [2.67, 5.59, 9.33], [5.52, 9.0, 1.19], [11.08, 8.11, 8.74], [2.15, 9.02, 2.7], [8.19, 2.51, 4.18], [11.03, 3.36, 9.76], [2.56, 8.6, 7.64], [8.97, 4.15, 1.3]], "La": [[2.38, 11.43, 5.0], [10.42, 9.99, 5.6], [6.49, 8.47, 8.71], [10.08, 7.22, 3.26], [0.43, 5.58, 6.55], [8.45, 10.84, 2.54], [0.47, 11.42, 8.56], [0.81, 3.06, 3.44]], "O": [[4.57, 5.91, 8.64], [7.9, 1.7, 2.46], [6.69, 1.14, 10.37], [10.18, 2.51, 4.51], [6.38, 3.16, 4.9], [6.82, 8.23, 11.31], [2.87, 4.65, 4.07], [1.54, 9.37, 9.44], [4.59, 4.05, 6.64], [3.52, 10.29, 3.37], [10.85, 7.59, 10.73], [1.27, 6.92, 8.43], [8.42, 2.57, 6.42], [0.51, 9.16, 7.19], [6.23, 10.49, 2.23], [9.43, 4.63, 10.42], [10.17, 5.87, 1.15], [3.35, 9.97, 6.52], [2.1, 4.39, 7.88], [6.52, 10.48, 7.57], [7.97, 6.68, 9.64], [7.36, 3.37, 0.32], [4.49, 10.23, 11.26], [9.95, 6.64, 7.98], [3.13, 2.55, 1.49], [1.33, 9.43, 0.77], [3.48, 2.3, 4.83], [10.56, 2.98, 1.52], [7.67, 5.98, 1.3], [0.88, 3.26, 5.86], [0.25, 0.57, 5.93], [9.25, 9.25, 3.88], [3.99, 8.66, 9.08], [0.47, 0.06, 10.87], [2.38, 6.95, 10.89], [7.86, 0.35, 4.91], [9.39, 8.76, 1.08], [10.06, 11.35, 1.0], [7.35, 3.77, 8.95], [0.39, 5.56, 4.12], [2.72, 1.21, 7.49], [6.16, 1.73, 7.47], [10.23, 9.77, 9.53], [1.64, 4.88, 1.59], [0.2, 2.18, 8.31], [9.64, 2.0, 10.38], [9.59, 0.41, 7.37], [0.95, 2.48, 11.09], [2.99, 6.9, 6.55], [0.85, 7.3, 2.14], [5.96, 7.61, 2.66], [5.72, 7.53, 6.77], [0.84, 4.91, 10.37], [10.22, 4.12, 7.9], [5.38, 4.3, 2.7], [0.84, 9.74, 4.03], [7.93, 6.78, 4.56], [0.81, 1.05, 2.27], [8.4, 8.64, 6.91], [8.36, 4.38, 3.21], [7.75, 5.42, 7.06], [5.31, 5.68, 4.87], [10.35, 7.25, 5.57], [2.78, 7.47, 3.86], [3.66, 8.25, 1.27], [3.5, 4.18, 10.6]], "Ti": [[8.79, 5.2, 8.71], [2.29, 3.54, 0.37], [11.32, 1.28, 0.81], [8.66, 7.03, 6.28], [7.84, 2.44, 10.26], [1.94, 6.03, 3.27], [4.61, 6.14, 6.72], [4.6, 3.95, 4.31]]}}, "density": {"method": "The volume that VASP's r²SCAN+rVV10 gave after the learned potential's quench.", "known_error": "It was 4% from the measured density (root mean square) in 45 oxide glasses and dense films.", "g_per_cm3": 6.78}, "thermal_conductivity": {"method": "Calculated by the harmonic theory of Allen and Feldman, in r²SCAN+rVV10 without spin, by our plane-wave PAW DFT code. That relaxed the cell's atoms again at its volume, to 0.003 eV/Å, and found its force constants by perturbation theory, at 500 eV and Γ. They were interpolated to 4×4×4 wavevectors, with the long-ranged forces of the Born charges. A mode's diffusivity sums its couplings to the others by the heat flux, and we gave that sum's delta function a Gaussian's standard deviation of 0.97 meV, which is four spacings of the lower half of the modes. The modes have Bose–Einstein statistics, and the structure is frozen at every temperature. Anharmonicity, the long free paths of sound waves, any electrons' heat and a film's interfaces are left out.", "known_error": "It usually reads low, and it failed its check on films. For about 55 bulk oxide glasses at room temperature, it gave a median 0.8 of the measured value, and 0.65 to 1.1 for eight in ten. About a quarter of those were measured as diffusivities, which we multiplied by our own heat capacities. For 19 oxide and nitride films the median was 0.8 too, but that range was 0.5 to 1.6, and it predicted the changes between one laboratory's films no better than assuming none. In–Zn and In–Ga–Zn oxides read 0.45 to 0.75, and no oxide of Hf or Zr could be checked. Other temperatures are nearly unchecked, and the cold values can be much lower still, as Si₃N₄'s was at 100 K.", "cautions": ["Some of these results are doubtful; see the notes after them."], "at_300_k_w_per_m_k": 0.691, "along_x_y_and_z_at_300_k_w_per_m_k": [0.639, 0.724, 0.709], "by_temperature_w_per_m_k": {"100 K": 0.361, "150 K": 0.483, "200 K": 0.575, "250 K": 0.642, "300 K": 0.691, "400 K": 0.752, "500 K": 0.786, "600 K": 0.806}, "notes_on_the_results": {"cautions": ["In this cell, some interpolated modes away from Γ are imaginary, and are left out."]}}, "dielectric_response": {"method": "Perturbation theory in r²SCAN+rVV10 by our DFT code, on a shifted 2×2×2 mesh, with the ions' part from the harmonic modes at Γ. One soft mode can dominate that part in a cell.", "known_error": "These weren't themselves checked against measurements. In 356 oxide cells both constants were a median 2% above those of a method in VASP, whose static constant erred by about 25% against measured oxides. That one was 1.6 to 1.8 times too high for five of nine films with much La or Zr, and only 0.4 to 0.6 of the four highest measured constants, those of Nb₂O₅, SrTa₂O₆, LaLuO₃ and a bismuth borate.", "electronic_dielectric_constant": 4.09, "static_dielectric_constant": 20.8, "mean_born_charges_e": {"Ba": 2.87, "Hf": 4.74, "La": 4.24, "O": -2.43, "Ti": 4.29}}, "run_times": ["r²SCAN+rVV10 relaxation, perturbation theory with a field and Allen–Feldman sums in our DFT code (103 atoms): 976 s on 16 vCPUs (AMD EPYC)."]}